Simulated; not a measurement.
{"material": "amorphous SiO₂/largely crystalline HfO₂ with an oxide layer of 50% Ca and 50% Pr", "family": "dipole layers between amorphous silica and largely crystalline hafnia", "design": {"dopant": "Pr", "codopant": "Ca", "share": 50}, "added_cations_1e14_per_cm2": {"Ca": 3.63, "Pr": 3.63}, "method": "Learned potentials made this structure. NEP89 quenched the two films, and PET-MAD relaxed them, and then, with every mass set to 25 u, melted the middle of the stack at 5000 K, held it at 3200 K for 4.5 ps, cooled it to 1400 K in 9 ps and then to 100 K, and relaxed it. r²SCAN in our DFT code at 500 eV (PAW, Γ point, dipole correction) then relaxed it for up to 12 steps, towards 0.12 eV/Å. Atoms tagged 0 stayed where the potentials put them, and those tagged 2 moved as one body. The undoped stacks' and crystalline oxides' values were calculated beforehand in our DFT code, with the same PAW files. A threshold shift is the vacuum step of a blank, which is the same stack with a layer of HfO₂, less this stack's. The learned potential is poor for open 4f shells, so it melted La in place of Pr, and only the DFT relaxation tells the two apart. There Pr is trivalent, with its 4f electrons held in the core, so their levels are left out of the gap.", "check_against_measurements": "This method missed its check: for six elements, differences between mean shifts were 0.32 V off, where 0.25 was allowed and predicting no change gives 0.44. That supports a large change's direction, and not its size. The other quantities are unchecked. No measured shift was compared for Ca. No measured shift was compared for Pr.", "limits": "There is no silicon channel, gate metal or fixed charge, and the layer was put at the interface by hand. The potentials have no explicit long-range electrostatics. PET-MAD's energies favour large dipoles more than r²SCAN's do, so it probably exaggerates differences between layers. The slab's free faces can set its gap. The melt's height is fixed by an assumed volume for each oxide, which the added thickness mostly repeats.", "note": "This is one small glass. Its step scatters from glass to glass by 0.6 to 1.2 V, depending on the layer, so only the mean of many is a prediction. A state's shares are as our DFT code divides it among the atoms, and another division would give other shares.", "caution": "Some of these results are doubtful; see the notes after them.", "zero_of_the_shifts": "The blank only adds HfO₂ to HfO₂, which should shift nothing, yet its vacuum step lies 0.26 ± 0.05 V from that of the stack with no layer, for an unknown cause. So the zero of these shifts is unsure by about that much, and those from the blank were mostly more negative than the measured ones.", "threshold_shift_of_all_cells_V": {"mean": -0.807, "standard_error": 0.086, "cells": 125, "mean_from_the_stack_with_no_layer": -0.549}, "r2SCAN": {"vacuum_step_hafnia_less_silica_eV": -0.552, "slab_gap_eV": 4.05, "highest_filled_state_shares": {"Si": 0.01, "O": 0.94, "Hf": 0.04, "Pr": 0.0, "Ca": 0.01}, "lowest_empty_state_shares": {"Si": 0.05, "O": 0.49, "Hf": 0.26, "Pr": 0.19, "Ca": 0.01}, "threshold_shift_V": -1.232, "largest_force_left_eV_per_angstrom": 0.848, "dopants": {"Ca": {"effective_coordination_number": 5.53, "oxygen_bond_angstrom": 2.355, "share_of_its_oxygens_on_Si": 0.68, "share_of_its_oxygens_on_Hf": 0.37}, "Pr": {"effective_coordination_number": 5.86, "oxygen_bond_angstrom": 2.448, "share_of_its_oxygens_on_Si": 0.76, "share_of_its_oxygens_on_Hf": 0.43}}, "Si_O_Si_bridges": 38, "oxygens_on_one_Si": 20, "O_O_bonds": 0}, "structure_from_the_learned_potentials": {"cell_angstrom": [10.5, 10.5, 29.0], "elements": "Si Si Si O O Si O Si O O O O O Si O Si O Si O O O Si O O Si O O O O O Si Si Si O Si Si O Si O O O O Si O Si O O O O O Si Si O O O Si Si O O O Si O O Si O O O O O O O O O O Hf O Hf Hf Hf O O Hf O O O O O O Hf Hf O Hf Hf O O Hf Hf O O Hf Hf Hf O O O Hf O Hf O Hf Hf O O O O O Hf O O Hf O O O O O O O O O O Hf O O O O O Hf O O Hf O O O Hf Pr O O Ca O Pr O Ca Pr O Pr O Ca O O O O Ca", "tags": "011111111000010101011101111100100011001111100111110000000001000010010111211122221121122112212122121221212111221211121122111121211211222121222221111111111111111111", "positions_angstrom": [[6.223, 4.49, 6.522], [5.919, 4.432, 9.587], [8.28, 2.931, 10.502], [2.925, 2.53, 12.037], [9.032, 8.178, 17.904], [1.275, 5.55, 10.749], [1.012, 4.953, 9.269], [0.361, 7.991, 14.732], [1.267, 6.661, 14.286], [4.187, 0.811, 5.871], [7.568, 8.087, 5.973], [6.368, 3.982, 8.05], [7.666, 4.291, 5.774], [4.973, 9.657, 14.395], [9.73, 7.758, 7.454], [5.172, 4.587, 14.498], [4.166, 2.169, 8.065], [9.249, 1.671, 12.9], [9.373, 4.705, 7.708], [8.224, 2.644, 12.074], [5.106, 10.222, 12.817], [5.398, 9.959, 11.27], [4.89, 8.663, 6.326], [1.546, 1.841, 15.826], [0.422, 2.969, 16.286], [5.383, 5.956, 9.685], [5.194, 8.386, 10.836], [0.109, 2.508, 13.184], [3.679, 10.112, 8.165], [10.27, 10.38, 7.182], [7.454, 0.137, 9.342], [9.988, 9.17, 8.196], [6.169, 7.696, 6.782], [6.127, 0.39, 8.347], [5.106, 7.517, 9.444], [3.725, 3.867, 11.716], [9.416, 6.224, 5.424], [9.2, 7.764, 5.919], [9.774, 3.294, 10.041], [2.761, 5.13, 11.271], [4.532, 0.453, 15.364], [0.953, 8.396, 16.158], [2.141, 8.424, 9.783], [8.571, 9.499, 8.873], [10.389, 3.931, 8.721], [6.97, 10.155, 10.851], [7.962, 1.649, 9.557], [7.334, 4.221, 10.327], [3.504, 7.732, 9.069], [0.075, 2.873, 17.879], [9.216, 4.729, 6.078], [3.746, 9.859, 6.545], [6.428, 7.874, 8.405], [5.076, 3.48, 5.916], [2.205, 9.547, 6.004], [0.645, 10.102, 5.848], [0.906, 2.618, 6.179], [0.977, 9.071, 8.816], [0.717, 1.18, 5.376], [4.809, 3.625, 10.473], [3.995, 2.358, 6.445], [5.842, 6.102, 6.484], [2.51, 2.918, 6.053], [4.596, 0.791, 8.828], [4.56, 0.59, 10.423], [0.59, 2.769, 7.799], [10.373, 3.712, 5.502], [2.457, 9.41, 11.021], [10.183, 8.895, 5.153], [9.259, 7.524, 14.627], [4.968, 5.964, 15.336], [4.413, 4.526, 13.058], [9.854, 4.601, 22.025], [3.234, 0.782, 17.978], [7.976, 4.785, 18.413], [6.26, 3.446, 18.044], [1.105, 0.466, 22.318], [6.354, 8.374, 23.414], [2.85, 3.128, 23.417], [6.354, 9.848, 22.025], [8.082, 5.009, 16.469], [9.994, 1.851, 19.635], [6.353, 1.876, 21.832], [1.216, 0.736, 20.092], [3.236, 8.578, 17.945], [4.602, 1.831, 23.79], [1.103, 1.836, 23.79], [4.634, 3.234, 19.994], [6.424, 2.078, 19.678], [9.853, 3.13, 23.417], [2.855, 9.851, 22.031], [9.8, 7.292, 19.624], [6.35, 3.126, 23.416], [2.906, 5.9, 18.157], [1.104, 7.084, 23.79], [9.856, 8.379, 23.419], [4.682, 9.848, 18.565], [2.854, 1.878, 21.831], [6.312, 8.654, 18.057], [4.603, 0.464, 22.316], [4.601, 5.713, 22.31], [8.044, 9.82, 18.623], [6.356, 7.124, 21.828], [4.6, 5.955, 20.163], [8.099, 1.831, 23.788], [3.462, 1.929, 16.297], [1.261, 3.277, 19.945], [2.877, 2.023, 19.723], [8.104, 7.081, 23.784], [1.103, 5.718, 22.314], [6.326, 7.36, 19.782], [1.099, 4.278, 23.843], [0.172, 5.306, 11.869], [9.646, 0.458, 18.19], [3.091, 3.313, 17.939], [4.602, 4.272, 23.838], [1.21, 4.66, 18.473], [1.219, 5.966, 20.156], [9.859, 1.88, 21.833], [2.854, 8.377, 23.417], [4.624, 0.698, 20.156], [6.401, 0.69, 18.174], [1.003, 8.38, 19.521], [8.088, 0.726, 20.213], [8.102, 4.274, 23.839], [7.985, 5.979, 20.136], [9.856, 9.851, 22.03], [8.038, 8.531, 20.166], [0.618, 9.123, 13.579], [6.352, 4.598, 22.025], [2.782, 7.394, 19.662], [8.29, 3.117, 19.528], [4.605, 7.079, 23.783], [2.852, 7.128, 21.83], [9.864, 7.13, 21.831], [6.738, 4.244, 14.269], [8.102, 5.713, 22.312], [8.327, 1.049, 14.098], [2.85, 4.6, 22.028], [8.103, 0.463, 22.317], [4.606, 9.521, 23.842], [8.102, 9.523, 23.842], [1.106, 9.526, 23.847], [4.625, 4.66, 18.58], [1.569, 0.723, 12.402], [1.432, 7.171, 10.578], [4.605, 8.509, 20.07], [1.129, 9.824, 17.804], [9.559, 2.988, 15.47], [10.129, 4.927, 13.982], [1.091, 4.461, 16.245], [2.943, 7.153, 16.038], [7.158, 7.107, 16.044], [6.245, 6.013, 18.198], [7.313, 2.599, 15.662], [3.761, 8.597, 14.378], [2.512, 7.728, 12.695], [9.749, 0.41, 11.995], [4.627, 3.328, 15.467], [6.444, 9.046, 14.752], [9.902, 5.576, 18.452], [8.546, 9.434, 13.335]]}, "structure_after_r2SCAN": {"cell_angstrom": [10.5, 10.5, 29.0], "elements": "Si Si Si O O Si O Si O O O O O Si O Si O Si O O O Si O O Si O O O O O Si Si Si O Si Si O Si O O O O Si O Si O O O O O Si Si O O O Si Si O O O Si O O Si O O O O O O O O O O Hf O Hf Hf Hf O O Hf O O O O O O Hf Hf O Hf Hf O O Hf Hf O O Hf Hf Hf O O O Hf O Hf O Hf Hf O O O O O Hf O O Hf O O O O O O O O O O Hf O O O O O Hf O O Hf O O O Hf Pr O O Ca O Pr O Ca Pr O Pr O Ca O O O O Ca", "tags": "011111111000010101011101111100100011001111100111110000000001000010010111211122221121122112212122121221212111221211121122111121211211222121222221111111111111111111", "positions_angstrom": [[6.223, 4.49, 6.522], [5.932, 4.386, 9.592], [8.296, 2.818, 10.422], [3.056, 2.503, 12.12], [9.88, 7.403, 17.404], [1.33, 5.501, 10.736], [1.086, 4.885, 9.251], [0.994, 7.567, 14.477], [1.898, 6.273, 13.947], [4.187, 0.811, 5.871], [7.568, 8.087, 5.973], [6.368, 3.982, 8.05], [7.666, 4.291, 5.774], [5.634, 9.045, 14.122], [9.73, 7.758, 7.454], [5.686, 4.11, 14.233], [4.166, 2.169, 8.065], [9.494, 1.24, 12.517], [9.373, 4.705, 7.708], [8.287, 2.156, 11.884], [5.285, 10.037, 12.799], [5.501, 9.923, 11.213], [4.89, 8.663, 6.326], [2.369, 1.113, 15.078], [1.274, 2.159, 15.827], [5.462, 5.93, 9.734], [5.259, 8.35, 10.796], [0.213, 2.235, 12.921], [3.679, 10.112, 8.165], [10.27, 10.38, 7.182], [7.483, 0.156, 9.268], [9.988, 9.17, 8.196], [6.169, 7.696, 6.782], [6.127, 0.39, 8.347], [5.14, 7.473, 9.419], [3.82, 3.818, 11.703], [9.416, 6.224, 5.424], [9.2, 7.764, 5.919], [9.758, 3.332, 10.041], [2.839, 5.104, 11.32], [5.408, -0.387, 15.373], [1.684, 7.89, 15.869], [2.173, 8.386, 9.724], [8.571, 9.499, 8.873], [10.389, 3.931, 8.721], [7.036, 10.197, 10.774], [8.056, 1.654, 9.317], [7.285, 4.065, 10.408], [3.55, 7.67, 9.012], [1.442, 1.967, 17.43], [9.216, 4.729, 6.078], [3.746, 9.859, 6.545], [6.428, 7.874, 8.405], [5.076, 3.48, 5.916], [2.205, 9.547, 6.004], [0.645, 10.102, 5.848], [0.906, 2.618, 6.179], [0.977, 9.071, 8.816], [0.717, 1.18, 5.376], [4.766, 3.569, 10.369], [3.995, 2.358, 6.445], [5.842, 6.102, 6.484], [2.51, 2.918, 6.053], [4.596, 0.791, 8.828], [4.608, 0.571, 10.434], [0.59, 2.769, 7.799], [10.373, 3.712, 5.502], [2.637, 9.328, 10.934], [10.183, 8.895, 5.153], [9.911, 7.066, 14.374], [5.455, 5.058, 15.579], [4.72, 4.449, 12.952], [10.873, 3.949, 21.437], [4.085, 0.2, 17.506], [9.024, 4.177, 17.785], [7.285, 2.851, 17.358], [2.124, -0.186, 21.73], [7.373, 7.723, 22.827], [3.869, 2.476, 22.83], [7.373, 9.196, 21.438], [9.106, 4.481, 15.788], [10.956, 1.146, 19.096], [7.372, 1.224, 21.245], [2.207, 0.113, 19.563], [4.155, 7.963, 17.423], [5.621, 1.18, 23.202], [2.123, 1.184, 23.202], [5.653, 2.647, 19.268], [7.416, 1.46, 19.063], [10.872, 2.478, 22.83], [3.874, 9.199, 21.444], [10.796, 6.617, 19.06], [7.37, 2.475, 22.829], [3.799, 5.28, 17.657], [2.123, 6.432, 23.203], [10.876, 7.727, 22.831], [5.635, 9.259, 17.918], [3.873, 1.227, 21.244], [7.254, 8.027, 17.411], [5.622, -0.187, 21.729], [5.62, 5.061, 21.723], [9.011, 9.144, 18.042], [7.376, 6.473, 21.24], [5.616, 5.331, 19.525], [9.118, 1.18, 23.201], [4.244, 1.284, 15.79], [2.333, 2.716, 19.497], [3.885, 1.449, 19.18], [9.124, 6.43, 23.196], [2.122, 5.066, 21.727], [7.323, 6.75, 19.202], [2.119, 3.627, 23.256], [0.206, 5.235, 11.804], [10.631, -0.259, 17.666], [4.077, 2.726, 17.262], [5.621, 3.621, 23.251], [2.227, 3.97, 17.95], [2.166, 5.335, 19.596], [10.879, 1.229, 21.246], [3.873, 7.725, 22.829], [5.645, 0.088, 19.556], [7.402, 0.071, 17.604], [1.968, 7.745, 19.037], [9.078, 0.106, 19.629], [9.121, 3.622, 23.252], [9.017, 5.317, 19.542], [10.875, 9.199, 21.443], [9.0, 7.929, 19.636], [1.151, 8.793, 13.404], [7.372, 3.946, 21.437], [3.762, 6.778, 19.125], [9.329, 2.486, 18.845], [5.624, 6.428, 23.196], [3.871, 6.476, 21.243], [10.883, 6.478, 21.244], [7.265, 4.203, 13.913], [9.121, 5.061, 21.725], [8.729, 0.486, 13.744], [3.869, 3.949, 21.441], [9.122, -0.189, 21.73], [5.625, 8.87, 23.254], [9.121, 8.871, 23.255], [2.125, 8.875, 23.26], [5.615, 4.14, 17.838], [1.891, 0.516, 12.444], [1.506, 7.115, 10.512], [5.626, 7.91, 19.453], [2.159, 9.284, 17.447], [10.236, 2.076, 15.497], [10.78, 4.478, 13.952], [1.87, 3.682, 15.664], [3.57, 6.542, 15.649], [7.837, 6.461, 15.492], [7.312, 5.4, 17.618], [7.976, 2.242, 15.115], [4.495, 7.914, 14.091], [3.103, 7.431, 12.386], [10.172, 0.071, 11.629], [5.426, 2.518, 14.74], [7.108, 8.379, 14.087], [10.935, 4.881, 17.829], [9.207, 8.888, 12.985]]}, "notes_on_the_results": {"known_limit": "Where our DFT code holds a lanthanide's 4f shell in the core, it uses pslibrary's PAW files with an added f projector. That projector was set by agreement with VASP, so a repeat in VASP isn't wholly independent. "}, "run_times": ["melt and quench of 2 cells with the learned potential PET-MAD, 64 runs (162 atoms): 2,072 to 5,404 s each on 4 vCPUs (AMD EPYC, Intel Xeon).", "r²SCAN relaxation in our DFT code, 126 runs (162 atoms): 146 to 1,388 s each on 16 vCPUs (AMD EPYC, Intel Xeon).", "HSE06 single point in our DFT code, 4 runs (162 atoms): 453 to 1,267 s each on 16 vCPUs (AMD EPYC, Intel Xeon)."]}